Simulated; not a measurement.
{"formula": "La2Ru4IrB4", "space_group": "Fmmm", "property": "plasma frequency and Fermi velocity", "method": {"name": "r²SCAN", "program": "The DFT code and BoltzTraP2 26.3.1", "known_error": "In our tests on 28 metals, its plasma frequencies missed the measured ones by 13% in the median and were mostly too high, most of all in the magnets Fe and FeSn, at 1.7 and 2.6 times the measured."}, "notes": ["BoltzTraP2 interpolated the bands from 1555 irreducible k-points. The sums over the Fermi surface are at 300 K, without spin–orbit coupling. The plasma frequency is Drude's, unscreened. All electrons are taken to have one mean free path λ, which isn't calculated. Correlations that make electrons heavier are left out."], "structure": {"cell": {"a": 5.595, "b": 9.771, "c": 11.56}, "sites": [["La", "8i", 0, 0, 0.3596], ["Ru", "8e", 0.25, 0.25, 0], ["Ru", "8f", 0.25, 0.25, 0.25], ["Ir", "4a", 0, 0, 0], ["B", "16m", 0, 0.1696, 0.1289]], "relaxed_in": "r²SCAN", "starting_structure": "a calculated one from the Open Quantum Materials Database"}, "values": {"plasma_frequency_eV": 3.24, "rms_fermi_velocity_1e5_m_per_s": 3.18, "resistivity_times_mean_free_path_1e-16_ohm_m2": 16.1, "lowest_plasma_frequency_eV": 2.79, "highest_plasma_frequency_eV": 3.52, "resistivity_times_mean_free_path_along_best_axis_1e-16_ohm_m2": 14.0, "resistivity_times_mean_free_path_along_worst_axis_1e-16_ohm_m2": 19.8}, "ground_state": {"method": "r²SCAN", "program": "dft", "energy_above_hull_meV_per_atom": 17, "magnetic_order": "none"}, "notes_on_the_results": {"notes": ["The plasma frequency is 3.52 eV along c, 3.36 along a and 2.79 along b, with a root mean square of 3.24. On their own k-mesh, these sums have 0.57 states per eV and atom at the Fermi level.", "The resistivity times λ is 14.0 × 10⁻¹⁶ Ω m² along a, 15.4 along c and 19.8 along b, with a harmonic mean of 16.1."]}, "run_times": {"this_property": ["r²SCAN single point with band energies, 8 runs (11 atoms, 7×7×7 k-mesh): from 9 s (bands at 99 k-points) to 18 s (bands at 777 k-points) on 16 vCPUs (AMD EPYC), summing to 2.0 min.", "BoltzTraP2, band interpolation and Boltzmann transport, 4 runs (11 atoms, 7 bands): from 5 s (99 irreducible k-points) to 22 s (1,555 irreducible k-points) on 4 vCPUs (AMD EPYC), summing to 39 s.", "Together these used 35 vCPU-minutes."]}}